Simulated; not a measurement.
{"formula": "In4GaSn", "space_group": "C2/m", "property": "Mössbauer parameters", "of": {"nucleus": "119Sn"}, "method": {"name": "r²SCAN", "program": "dft", "known_error": "In our tests its isomer shifts missed 27 measured ones by 0.12 mm/s on average, and its splittings were typically a quarter off, and too large for tin(II)."}, "notes": ["The parameters are for atoms at rest. Velocities are for the γ ray of 23.87 keV. The splitting has the sign of eQVzz, for the excited level's tabulated quadrupole moment Q of −132 mb (Stone, IAEA, INDC(NDS)-0833, 2021).", "The isomer shift is against CaSnO₃ or SnO₂, from the density at the nucleus by a straight line that is fitted to the measured shifts of 27 sites. How well it ranks similar crystals hasn't been tested.", "Spin–orbit coupling is left out, which can move the gradients at and beside In and Sn. In our tests it moved some heavy elements' by next to nothing, and Bi's in Bi₂Se₃ by over half.", "The remaining notes are on the crystal's structure and ground state.", "r²SCAN puts grey tin, the reference for Sn, about 0.1 eV per atom too far below white tin, the metal (against the real difference in Mehl et al., arXiv:2010.07168). So a metal's formation energy can be about 0.1 eV too high for each Sn atom, as our fit to measured intermetallics also finds, with a wide scatter. That changes its energy above the hull only where elemental Sn is a competing phase."], "caution": "The crystal's structure or ground state is in some doubt; see the notes after the results.", "structure": {"cell": {"a": 14.818, "b": 9.577, "c": 4.568, "beta": 101.21}, "sites": [["In", "4g", 0, 0.2256, 0], ["In", "4i", 0.2791, 0, 0.8324], ["In", "8j", 0.1554, 0.2718, 0.6408], ["Ga", "4i", 0.4581, 0, 0.7167], ["Sn", "4i", 0.1402, 0, 0.221]], "relaxed_in": "r²SCAN", "starting_structure": "a calculated one from the Alexandria database"}, "values": {"sites": {"Sn": {"isomer_shift_mm_per_s": 2.63, "quadrupole_splitting_mm_per_s": -0.07, "Vzz_1e21_V_per_m2": 0.76, "asymmetry": 0.51, "Vzz_axis": "at 14° to its shortest bond (to In)"}}}, "ground_state": {"method": "r²SCAN", "program": "dft", "energy_above_hull_meV_per_atom": 58, "magnetic_order": "none"}, "notes_on_the_results": {"notes": ["At Sn, a coarser mesh of k-points changes the quadrupole splitting by 0.01 mm/s.", "By Löwdin's projections, Sn's valence shell holds 1.48 s and 2.35 p electrons, of which the p orbital along the axis of Vzz holds 0.77 electrons, and the two across it 0.79 each on average. These counts move charge from anions to cations, so they compare only between sites with like neighbours, and to about 0.03 electron. In our tests an imbalance of under 0.2 electron followed the gradient poorly. In a few test crystals an s electron was worth about +3.6 mm/s of shift, and a p electron −0.4.", "The remaining notes are on the crystal's structure and ground state.", "The crystal's relaxation moved far from the starting structure."]}, "run_times": {"this_property": ["r²SCAN single point with electric field gradients, 2 runs (12 atoms): 24 s (588 k-points) and 28 s (324 k-points) on 16 vCPUs (Intel Xeon).", "r²SCAN single point (12 atoms, 288 k-points): 29 s on 16 vCPUs (Intel Xeon).", "Together these used 22 vCPU-minutes."]}}